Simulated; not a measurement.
{"formula": "SrInSe2", "space_group": "P1", "property": "relaxed structure and formation energy", "method": {"name": "r²SCAN+rVV10", "program": "dft"}, "notes": ["A learned potential took the relaxation's first steps, and DFT finished it. No distortion of lower symmetry was looked for, except any that an order of spins or orbitals brings, so the crystal may be unstable against one.", "The hull is built from a list of measured and predicted phases of these elements, in the same method. Most of those were relaxed by a learned potential and then loosely by DFT, which in a few left the potential's cell as it was.", "A label such as Sr1 counts that element's sites, in the structure's order.", "The formation energy is relative to fcc Sr (ferromagnetic in r²SCAN+rVV10, unlike the real metal; the moments lower that metal by about 8 meV per Sr atom), fcc In and trigonal Se.", "Our list of phases has no other structure of this formula, so none was compared.", "The gap in r²SCAN+rVV10 is typically 20 to 30% too narrow, by our tests."], "values": {"formation_energy_eV_per_atom": -1.408, "energy_above_hull_meV_per_atom": 113, "cohesive_energy_eV_per_atom": 3.91, "band_gap_eV": 1.41, "gap_is_direct": true, "least_direct_gap_eV": 1.41, "density_g_per_cm3": 4.76, "volume_Å3_per_atom": 31.45, "magnetic_order": "none", "dimensions_of_bonding": 3, "is_polar": true, "nearest_neighbours_Å": {"In–Se": 2.6, "Sr–Se": 2.98}, "neighbours": {"Sr1": "6 Se at 2.99 to 3.28 Å [SrSe₆ octahedron, angles 67 to 109°]", "Sr2": "6 Se at 2.98 to 3.32 Å", "In1": "3 Se (1 at 2.60, 1 at 2.64 and 1 at 2.68 Å) and 1 In at 2.77 Å [InSe₃, with angles of 100, 105 and 126°]", "In2": "3 Se (1 at 2.61, 1 at 2.70 and 1 at 2.79 Å) and 1 In at 2.77 Å [InSe₃, with angles of 89, 100 and 105°]", "Se1": "2 In at 2.60 and 2.68 Å (105° apart) and 2 Sr at 3.22 and 3.27 Å", "Se2": "2 In at 2.70 and 2.79 Å and 3 Sr (1 at 3.05, 1 at 3.28 and 1 at 3.32 Å)", "Se3": "1 In at 2.61 Å and 4 Sr at 2.99 to 3.15 Å", "Se4": "1 In at 2.64 Å and 3 Sr (1 at 2.98, 1 at 3.08 and 1 at 3.15 Å)"}, "shortest_distances_of_other_pairs_Å": {"Sr–In": 3.79}, "lowest_mixture_of_other_formulas": [{"formula": "InSe", "space_group": "R3m", "share_of_atoms": 0.5, "formation_energy_eV_per_atom": -0.654, "structure_is_from": "the Materials Project"}, {"formula": "SrSe", "space_group": "Fm-3m", "share_of_atoms": 0.5, "formation_energy_eV_per_atom": -2.388, "structure_is_from": "the Materials Project"}], "energy_above_that_mixture_meV_per_atom": 113}, "structure": {"cell": {"a": 4.191, "b": 7.763, "c": 8.755, "alpha": 115.24, "beta": 92.8, "gamma": 99.74}, "sites": [["Sr", "1a", 0, 0, 0], ["Sr", "1a", 0.2256, 0.6033, 0.3638], ["In", "1a", 0.7335, 0.1762, 0.5769], ["In", "1a", 0.7676, 0.467, 0.9042], ["Se", "1a", 0.213, 0.2041, 0.4059], ["Se", "1a", 0.3752, 0.718, 0.0461], ["Se", "1a", 0.6295, 0.3206, 0.1181], ["Se", "1a", 0.8048, 0.8657, 0.617]], "relaxed_in": "r²SCAN+rVV10", "before_relaxation": {"source": "a calculated one from the Alexandria database", "space_group": "P1", "cell": {"a": 4.255, "b": 7.871, "c": 8.853, "alpha": 115.4, "beta": 92.75, "gamma": 99.4}, "sites": [["Sr", "1a", 0, 0, 0], ["Sr", "1a", 0.2218, 0.6024, 0.3632], ["In", "1a", 0.7329, 0.1735, 0.5753], ["In", "1a", 0.7604, 0.4646, 0.9045], ["Se", "1a", 0.2131, 0.2064, 0.4067], ["Se", "1a", 0.3661, 0.7158, 0.0464], ["Se", "1a", 0.6275, 0.3189, 0.1203], ["Se", "1a", 0.7957, 0.8631, 0.6156]]}}, "notes_on_the_results": {"notes": ["Through its 6 Se, Sr1 shares a face with 1 Sr, edges with 2 Sr and 1 In, and corners with 6 Sr (Sr–Se–Sr 117 to 156°) and 7 In. Through its 6 Se, Sr2 shares a face with 1 Sr, edges with 2 Sr and 2 In, and corners with 6 Sr (Sr–Se–Sr 117 to 156°) and 4 In. Through its 3 Se, In1 shares corners with 7 Sr and 2 In (In–Se–In 105°). Through its 3 Se, In2 shares edges with 3 Sr, and corners with 4 Sr and 2 In (In–Se–In 100°).", "No moments survive from a start with parallel spins.", "The band gap is direct, at the zone-boundary point k = (0, 0, 0.5). Here k is in the reciprocal axes of the conventional cell."], "on_the_method": {"known_error": "On compounds with a large volume per atom in our tests, it missed measured formation enthalpies by 0.06 eV per atom and volumes by 1.7% on average. Its competing phases and elements may have used any of our builds. Put on one zero, their energies agreed within 0.13 meV per atom in nine of ten, but about one magnetic run in fifty ended in another state."}}, "run_times": {"relaxation_and_ground_state": ["The learned potential PET-MAD, first guess at the structure, which DFT may not use (8 atoms): 12 s on 4 vCPUs (Intel Xeon).", "r²SCAN+rVV10 single point (8 atoms, 48 k-points, spin-polarised): 46 s on 4 vCPUs (Intel Xeon).", "r²SCAN+rVV10 single point (8 atoms, 180 k-points): 9 s on 16 vCPUs (AMD EPYC).", "r²SCAN+rVV10 relaxation (8 atoms, 48 k-points, 7 steps): 10 s on 16 vCPUs (AMD EPYC).", "r²SCAN+rVV10 single point with band energies (8 atoms, 48 k-points, bands at 169 k-points): 23 s on 16 vCPUs (AMD EPYC).", "r²SCAN+rVV10 single point with band energies (8 atoms, 48 k-points, bands at 24 k-points): 26 s on 4 vCPUs (Intel Xeon).", "Together these used 17 vCPU-minutes."]}}